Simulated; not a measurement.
{"formula": "BaMnO2Se", "space_group": "Cmcm", "property": "relaxed structure and formation energy", "method": {"name": "r²SCAN", "program": "dft", "known_error": "On oxides and halides in our tests, it missed measured formation enthalpies by 0.07 eV per atom and volumes by 1% on average. Its competing phases and elements may have used one too. Put on one zero, their energies agreed within 0.13 meV per atom in nine of ten, but about one magnetic run in fifty ended in another state."}, "notes": ["The hull is built from a list of measured and predicted phases of these elements, in the same method. Most of those were relaxed by a learned potential and then loosely by DFT, which in a few left the potential's cell as it was.", "In our tests the cohesive energies of 22 transition metals missed by 0.4 eV per atom on average, and a compound carries its elements' errors in proportion.", "Our list of phases has no other structure of this formula, so none was compared.", "Its gap is called direct or indirect in the zone of the magnetic cell, which is twice as large as the crystal's primitive cell and folds its bands.", "r²SCAN can choose the wrong magnetic order, or give one to a crystal that really has none."], "caution": "Some of these results are doubtful; see the notes after them.", "structure": {"cell": {"a": 6.229, "b": 12.213, "c": 5.433}, "sites": [["Ba", "4c", 0, 0.1302, 0.25], ["Mn", "4c", 0, 0.5194, 0.25], ["O", "8e", 0.2977, 0, 0], ["Se", "4c", 0, 0.7141, 0.25]], "relaxed_in": "r²SCAN", "before_relaxation": {"source": "a calculated one from the Alexandria database", "space_group": "Cmcm", "cell": {"a": 5.862, "b": 14.742, "c": 5.549}, "sites": [["Ba", "4c", 0, 0.1122, 0.25], ["Mn", "4c", 0, 0.4897, 0.25], ["O", "8e", 0.2781, 0, 0], ["Se", "4c", 0, 0.7424, 0.25]]}}, "values": {"formation_energy_eV_per_atom": -2.114, "energy_above_hull_meV_per_atom": 99, "cohesive_energy_eV_per_atom": 4.81, "band_gap_eV": 0.71, "gap_is_direct": true, "least_direct_gap_eV": 0.71, "density_g_per_cm3": 4.87, "volume_Å3_per_atom": 20.66, "magnetic_order": "antiferromagnetic", "kind_of_order_is_decided_in_this_method": true, "net_moment_μB_per_formula_unit": 0.0, "dimensions_of_bonding": 3, "is_polar": false, "nearest_neighbours_Å": {"Mn–O": 1.87, "Mn–Se": 2.38, "Ba–O": 2.8}, "neighbours": {"Ba": "4 O at 2.80 Å and 4 Se (2 at 3.28 and 2 at 3.32 Å)", "Mn": "4 O at 1.87 Å and 1 Se at 2.38 Å [MnO₄Se square pyramid]", "O": "2 Mn at 1.87 Å (95° apart) and 2 Ba at 2.80 Å", "Se": "1 Mn at 2.38 Å and 4 Ba (2 at 3.28 and 2 at 3.32 Å)"}, "shortest_distances_of_other_pairs_Å": {"Mn–Mn": 2.76, "Ba–Mn": 3.4}, "lowest_mixture_of_other_formulas": [{"formula": "BaMnO3", "space_group": "P6_3mc", "share_of_atoms": 0.4, "formation_energy_eV_per_atom": -2.62, "structure_is_from": "the Materials Project"}, {"formula": "Mn3O4", "space_group": "I4_1/amd", "share_of_atoms": 0.28, "formation_energy_eV_per_atom": -2.083}, {"formula": "BaSe2", "space_group": "C2/c", "share_of_atoms": 0.24, "formation_energy_eV_per_atom": -1.628, "structure_is_from": "the Materials Project"}, {"formula": "BaSe", "space_group": "Fm-3m", "share_of_atoms": 0.08, "formation_energy_eV_per_atom": -2.389, "structure_is_from": "the Materials Project"}], "energy_above_that_mixture_meV_per_atom": 99}, "notes_on_the_results": {"notes": ["DFT reaches this structure both by itself and after a learned potential has taken the relaxation's first steps. No distortion of lower symmetry was looked for, except any that an order of spins or orbitals brings, so the crystal may be unstable against one.", "The crystal's relaxation moved far from the starting structure.", "Through its 4 O and 4 Se, Ba shares faces with 2 Mn, edges with 6 Ba, and corners with 4 Ba and 6 Mn. Through its 4 O and 1 Se, Mn shares faces with 2 Ba, edges with 2 Mn, and corners with 6 Ba.", "The formation energy is relative to bcc Ba, antiferromagnetic δ-Mn (lower in r²SCAN than its usual form), O₂ molecules and trigonal Se.", "Without a U, the gap in r²SCAN of a compound with moments on an open d shell can be several times too narrow."]}, "run_times": {"relaxation_and_ground_state": ["The learned potential PET-OMat, first guess at the structure, which DFT may not use (10 atoms): 10 s on 4 vCPUs (Intel Xeon).", "r²SCAN single point, 15 runs: from 9 s (10 atoms, 96 k-points, light settings) to 43 s (10 atoms, 200 k-points, spin-polarised, light settings) on 4 vCPUs (AMD EPYC), summing to 5.5 min.", "r²SCAN single point, 18 runs (spin-polarised): from 9 s (20 atoms, 48 k-points, light settings) to 44 s (20 atoms, 128 k-points, light settings) on 16 vCPUs (AMD EPYC), summing to 5.3 min.", "r²SCAN relaxation, 3 runs (spin-polarised): from 13 s (10 atoms, 96 k-points, 6 steps) to 20 s (10 atoms, 80 k-points, 10 steps) on 16 vCPUs (AMD EPYC), summing to 51 s.", "r²SCAN relaxation, 2 runs (10 atoms, spin-polarised): 16 s (48 k-points, 2 steps) and 26 s (36 k-points, 6 steps) on 4 vCPUs (AMD EPYC).", "r²SCAN single point with band energies, 2 runs (20 atoms, 96 k-points, spin-polarised): 18 s (bands at 6 k-points) and 43 s (bands at 106 k-points) on 16 vCPUs (AMD EPYC).", "Together these used 2.3 vCPU-hours."]}}